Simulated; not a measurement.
{"fragment": "CCHCHCCHCHCH2CO", "formula": "C8H6O", "face": "Rh(211)", "about": "Part of a network of reactions for the thermal atomic layer deposition of Rh on itself. The slab was cut from the crystal at rev-vdW-DF2's lattice (a = 3.811 Å), and is 8.4 Å thick, with its lowest 50% of atoms held. It has (111) terraces three atoms wide, between (100) steps. In rev-vdW-DF2's tests of this slab with Cl, CO and an adatom, a finer k-mesh than the energies' moved an energy of adsorption by up to 0.02 eV (1.3%), a wider cell (where the site was the same) by 0.006 eV (0.4%), and more held layers by 0.03 eV (1.7%), where the percentages are of those energies' mean size. The clean slab has no moment in rev-vdW-DF2, but r²SCAN+rVV10 has a magnetic state that is 2 meV an atom lower, which isn't used.", "method": "Plane-wave PAW DFT. rev-vdW-DF2 made the structures and vibrations, from starts that learned potentials proposed, and r²SCAN+rVV10, optB88-vdW and RPBE are single points on those structures. optB88-vdW is close kin to rev-vdW-DF2, so their agreement shows little, and RPBE has no dispersion, so it binds large fragments too weakly. A star marks what is adsorbed. Each fragment is alone in its cell on a clean face, where a film that grows is crowded and rough. Energies are electronic, with no zero-point energy unless they say so. The slab is Rh72, with its lowest 36 atoms held, in a cell of 1.07 nm² by 25 Å, with a dipole correction. Its k-mesh is 2×2 shifted for structures and 3×3 for energies, which are extrapolated from a Gaussian smearing of 0.2 eV. Each energy had a search for lower electronic states. rev-vdW-DF2's also tested for a magnet, and the other methods have spin only where it found one. Free molecules and solids were relaxed in rev-vdW-DF2 too, in cells and meshes of their own, and each method has one cutoff for them and the slab. Atoms count as bonded within 1.22 times the sum of their covalent radii plus 0.1 Å, and hollows of different stacking aren't told apart. Wavenumbers are with the slab held still, so by the reduced mass the stretch of a bond to one of its atoms is too low, by up to about half where that atom is much the lighter.", "search": "The learned potential PET-MAD relaxed 112 starts, which were made by docking it at random sites. It then tried 96 changes to the lowest. Another learned potential relaxed 144 more starts. DFT relaxed 5 of the proposed structures.", "known_errors": ["Against 9 binding energies of H, O and small molecules on Ru, Rh and Ir, derived from measurements, the mean absolute error was 0.33 eV (29% of the mean size) in rev-vdW-DF2, 0.49 (43%) in r²SCAN+rVV10, 0.33 (29%) in optB88-vdW and 0.29 (25%) in RPBE. In rev-vdW-DF2, all of them were too strong. RPBE's error is mostly that of NH₃ and two alkanes, which it binds too weakly or not at all. In rev-vdW-DF2, 7 differences between them of over 0.2 eV (0.61 on average) were 25% off, and 100% had the right sign. So rev-vdW-DF2 missed our pass mark (0.2 eV and 25%, with differences under 50% off and 85% right in sign). Trends between faces are barely tested. No measured case had a halogen, a precursor or a large ligand, or was on Mo or a compound.", "A random 75 early fragments were searched again, about three times as hard and from another seed. In rev-vdW-DF2 that found a state over 0.1 eV lower (3% of a mean formation energy) in 6 of them, by at most 0.8 eV. The larger ones among them had had about 50 to 65 starts on PET-MAD, where later ones have 112."], "first_starts_that_became_something_else_on_PET-MAD": {"cyclo[C(CHCHC)C(O)CH2CHCH]*": 4, "CHCCHCCHCHCH2CO*": 2, "cyclo[C(O)CCHCHCCHCHCH2]*": 1, "cyclo[CCHCH(C)CH(CH2CO)CH]*": 1, "others": 8}, "formation_energy_eV": {"reaction": "8 CH4(g) + H2O(g) → CCHCHCCHCHCH2CO* + 14 H2(g)", "rev-vdW-DF2": 7.07, "r²SCAN+rVV10": 7.84, "optB88-vdW": 7.23, "RPBE": 10.57, "range": "3.50 eV, 43% of their mean size (0.77 eV without RPBE)", "signs": "agree"}, "in_rev-vdW-DF2": {"bonded": "C to 3 Rh; C to 1 Rh (×3); C to 2 Rh (×3); O to 1 Rh", "bonds_to_the_slab_Å": {"C1–Rh(s)": [1.97, 2.0, 2.02], "C2–Rh(s)": [2.23], "C4–Rh(s)": [2.47, 2.49], "C6–Rh(s)": [2.04, 2.04], "C7–Rh(s)": [2.28], "C9–Rh(s)": [2.19], "C14–Rh(s)": [2.07, 2.1], "O15–Rh(s)": [2.06]}, "own_bonds_Å": {"C1–C2": 1.46, "C2–C4": 1.45, "C4–C6": 1.46, "C6–C7": 1.47, "C7–C9": 1.42, "C9–C11": 1.51, "C11–C14": 1.51, "C14–O15": 1.3}, "bader_charge_e": -0.96, "bader_charges_e": {"C1": -0.32, "C2": -0.07, "C4": -0.09, "C6": -0.19, "C7": -0.07, "C9": -0.06, "C11": 0.05, "C14": 0.53, "O15": -1.0}, "work_function_eV": {"clean": 5.15, "with_it": 4.5}, "d_band_centre_of_the_bonded_atoms_when_clean_eV": -1.75, "largest_move_of_a_slab_atom_Å": 0.3, "wavenumbers_cm-1": "140 154 172 191 271 293 302 321 354 373 388 404 423 481 525 534 558 664 693 743 751 816 848 888 900 928 1000 1034 1096 1142 1153 1202 1234 1265 1272 1311 1346 1387 1400 2861 2896 2951 2998 3014 3038", "poses_and_their_eV_above_it_on_the_structures_mesh": [["C to 3 Rh; C to 1 Rh (×3); C to 2 Rh (×3); O to 1 Rh", 0.0], ["C to 3 Rh; C to 1 Rh (×3); C to 2 Rh (×3); O to 1 Rh", 0.11], ["C to 3 Rh; C to 2 Rh; C to 1 Rh (×3); O to 1 Rh", 0.12], ["C to 3 Rh; C to 1 Rh (×5); C to 2 Rh; H to 1 Rh", 0.41]], "structure_Å": "C1 0.00 0.00 0.22; C2 -0.54 -0.96 1.18; H3 -1.20 -0.57 1.98; C4 0.18 -2.18 1.45; H5 0.05 -2.60 2.46; C6 1.31 -2.68 0.69; C7 2.72 -2.82 1.09; H8 3.12 -3.84 1.07; C9 3.53 -1.83 1.71; H10 4.45 -2.20 2.17; C11 2.97 -0.56 2.32; H12 3.65 -0.19 3.10; H13 2.00 -0.76 2.82; C14 2.77 0.56 1.32; O15 2.50 1.73 1.81; Rh(s) -0.60 -0.73 -1.51; Rh(s) -0.29 1.81 -0.59; Rh(s) 1.87 0.15 -0.53; Rh(s) -1.90 -2.35 0.09; Rh(s) 0.13 -4.21 0.04; Rh(s) 1.52 -2.41 -1.32; Rh(s) 3.95 -1.67 -0.43; Rh(s) 4.34 0.95 0.03; Rh(s) 2.19 2.77 0.05"}, "run_times": ["a search for a fragment's poses with the learned potential PET-MAD (87 atoms): 808 s on 16 vCPUs (Intel Xeon).", "relaxations with a learned potential, and not DFT (87 atoms): 27 s on one shared H100.", "rev-vdW-DF2 relaxation of a slab, 6 runs (72 to 87 atoms): 34 to 255 s each on 16 vCPUs (AMD EPYC, Intel Xeon).", "rev-vdW-DF2 single point on a slab, with a search for lower electronic states, 3 runs (72 to 87 atoms): 25 to 704 s each on 16 vCPUs (AMD EPYC, Intel Xeon).", "r²SCAN+rVV10 single point on a slab, with a search for lower electronic states, 2 runs (72 to 87 atoms): 122 to 191 s each on 16 vCPUs (AMD EPYC).", "optB88-vdW single point on a slab, with a search for lower electronic states, 2 runs (72 to 87 atoms): 38 to 100 s each on 16 vCPUs (AMD EPYC).", "RPBE single point on a slab, with a search for lower electronic states, 2 runs (72 to 87 atoms): 29 to 43 s each on 16 vCPUs (AMD EPYC).", "rev-vdW-DF2 force constants of an adsorbate by finite differences in the DFT code, 3 runs (87 atoms): 767 to 1,266 s each on 16 vCPUs (AMD EPYC, Intel Xeon)."]}